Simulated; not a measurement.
{"formula": "BaPd4Ge4", "space_group": "I4/m", "property": "orbital make-up of the electronic states", "method": {"name": "r²SCAN, with Löwdin's projections of the states", "program": "our DFT code", "known_error": "In our tests on 61 crystals, our DFT code and VASP agreed within 0.05 eV on a centre and 1 point on a share nine times in ten, but another choice of orbitals often changes a share by 10 to 60% of itself, and typically moves a centre by 0.1 eV, or by 0.3 for an early metal's d and 0.7 for a metal's p."}, "notes": ["Our DFT code projects the states on free atoms' orbitals, made orthogonal by Löwdin's method, and our own script averages over energy, so counts and shares are approximate.", "A shell's centre is the mean energy of the middle 80% of its filled states, over all its element's atoms, and its marks are the means around their 10% and 90% points. Its count includes its share of the bonds, so a formally empty shell has one too.", "Energies are from the Fermi level, and states are counted down to −12 eV, or −17 for Ba 5p, Ge 4s and Ge 4p. A shell may have gaps between its marks, so its centre is a mean and needn't be a level. Weight in a distant band can pull a mark far out, and the centre too.", "Densities of states are of both spins, and are converged to about 5%, except beside narrow peaks and in dips. Those at the Fermi level are averaged over about 0.1 eV, so beside a steep edge they take in its tail.", "The rest of the states lies in shells that aren't named, such as most elements' outer s, or in no orbital, as between the atoms. Most metals' empty p shells aren't projected on, so their neighbours' counts and shares take in part of that weight.", "The empty d shell of Ba is projected on for the shares, and not for the counts.", "The d shell of Ba is wide enough to take in part of the neighbours' states, so its weight at the Fermi level can be too high.", "These states are calculated without spin–orbit coupling, which would split Ba 5p."], "values": {"filled_shells": {"Ba 5p": {"electrons_per_atom": 6.0, "centre_eV": -13.87, "lower_mark_eV": -14.0, "upper_mark_eV": -13.2}, "Pd 4d": {"electrons_per_atom": 9.3, "centre_eV": -3.7, "lower_mark_eV": -5.5, "upper_mark_eV": -2.0}, "Ge 4s": {"electrons_per_atom": 1.6, "centre_eV": -8.64, "lower_mark_eV": -10.6, "upper_mark_eV": -1.8}, "Ge 4p": {"electrons_per_atom": 2.8, "centre_eV": -3.4, "lower_mark_eV": -6.6, "upper_mark_eV": -0.6}}, "states_at_the_fermi_level_per_eV_per_atom": 0.31, "mean_states_per_eV_per_atom_in_ranges_from_the_fermi_level": {"−1.5 to 0 eV": 0.46, "−0.3 to 0 eV": 0.29, "0 to 0.3 eV": 0.3, "0 to 1.5 eV": 0.42}, "shares_at_the_fermi_level_percent": {"Ge 4p": 53, "Pd 4d": 22, "Ba 5d": 15, "Ge 4s": 4, "the rest": 6}, "states_at_the_fermi_level_per_eV_per_atom_of_its_element": {"Ba 5d": 0.42, "Pd 4d": 0.15, "Ge 4s": 0.026, "Ge 4p": 0.37}}, "structure": {"cell": {"a": 8.654, "c": 4.809}, "sites": [["Ba", "2a", 0, 0, 0], ["Pd", "8h", 0.1135, 0.382, 0], ["Ge", "8h", 0.1973, 0.659, 0]], "relaxed_in": "r²SCAN", "starting_structure": "a calculated one from the Alexandria database"}, "ground_state": {"method": "r²SCAN", "program": "our DFT code", "energy_above_hull_meV_per_atom": 85, "magnetic_order": "none"}, "notes_on_the_results": {"notes": ["Within 1.5 eV of the Fermi level the density of states, per eV and atom and averaged over about 0.1 eV, is highest (0.64) at the lower end of that range. Within 1.5 eV of the Fermi level it is lowest (0.28) at −0.10 eV."]}, "run_times": {"this_property": ["Our DFT code, r²SCAN single point with density of states, 2 runs (9 atoms, 9×9×9 k-mesh, 16×16×16 k-mesh for the density of states): 70 to 79 s each on 16 vCPUs (Intel Xeon).", "Of these, the runs added for the analysis of the shells (methods run: r²SCAN) used 21 vCPU-minutes.", "Of these, the runs added for the analysis of the Fermi level (methods run: r²SCAN) used 19 vCPU-minutes.", "A calculation may also rest on runs that weren't added for it."]}}